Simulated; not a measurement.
{"formula": "PtAlTe4", "space_group": "C2/m", "property": "optical response and colour of a metal", "method": {"name": "r²SCAN+rVV10", "program": "dft", "known_error": "In our tests on 21 metals, its reflectance near 633 nm missed the measured one by 4 percentage points in the median, but by 19 to 28 in copper, TiN and AuAl₂, and in an earlier test by 38 in VN."}, "notes": ["The spectrum is that of independent particles, without local fields or spin–orbit coupling. The free electrons' damping isn't calculated, but taken as 0.1 eV. The transitions between bands are smeared by 0.1 eV, and their lifetimes, which would smooth peaks and dips, are left out.", "A reflectance is a flat surface's at normal incidence, and the colour is that of its mirror reflection in daylight. They and ε are means over polarisations. The film is free-standing and has that mean ε, and the sunlight is AM1.5G. The sphere is far smaller than the wavelength, and a value for a range is a mean over photon energy. The dip is the lowest clear local minimum from 390 to 750 nm, and its place is only rough.", "Local fields would change ε most for light polarised perpendicular to its layers.", "The lowest plasmon is taken as the first energy at which ε₁ rises through zero with an ε₂ under 2, or under 5 if that zero is sharp. The strongest peak of energy loss can lie far higher. Over 8 eV ε₁ often grazes zero, so the plasmon can be many eV wide, and another zero could have counted. Its energy hasn't been tested against measurement."], "values": {"unscreened_plasma_energy_of_free_electrons_eV": 3.14, "least_unscreened_plasma_energy_over_polarisations_eV": 2.57, "polarisation_of_plasmon_and_onset": "in the direction in which the crystal conducts best", "lowest_plasmon_eV": 17.92, "interband_onset_eV": null, "reflectance_percent": {"450 nm": 44, "550 nm": 55, "633 nm": 55, "650 nm": 54}, "permittivity_at_633_nm": {"ε1": 4.6, "ε2": 24}, "dip_in_reflectance": {"wavelength_nm": 420, "reflectance_percent": 42}, "interband_ε2": {"0.5 eV": 22, "0.75 eV": 21, "1 eV": 21, "1.25 eV": 25, "1.5 eV": 24, "2 eV": 24, "3 eV": 11, "5 eV": 9.4}, "colour_CIELAB": {"L*": 79, "a*": -5, "b*": 10, "C*": 11}, "sunlight_absorbed_by_an_opaque_piece_percent": 48, "daylight_through_a_10_nm_film_percent": 21, "width_of_hyperbolic_range_eV": 0.0, "absorption_of_a_small_sphere_in_water_um2_per_um3": {"400 to 700 nm": 17, "700 to 1350 nm": 4.2}, "mean_interband_ε2_from_800_to_2500_nm": 23}, "structure": {"cell": {"a": 13.124, "b": 4.047, "c": 6.921, "beta": 121.4}, "sites": [["Pt", "2a", 0, 0, 0], ["Al", "2d", 0, 0.5, 0.5], ["Te", "4i", 0.1316, 0, 0.4565], ["Te", "4i", 0.3732, 0, 0.0332]], "relaxed_in": "r²SCAN+rVV10", "starting_structure": "a calculated one from the Alexandria database"}, "ground_state": {"method": "r²SCAN+rVV10", "program": "dft", "energy_above_hull_meV_per_atom": 49, "magnetic_order": "none"}, "notes_on_the_results": {"notes": ["The free electrons' plasma energy is 3.14 eV (3.8 at 11° from a, 2.9 along b and 2.6 at 21° from c). The plasmon is given for light polarised in the direction in which the crystal conducts best. That polarisation's ε₁ first rises through zero at 0.68 eV, but with an ε₂ of 22 that is too damped to count as a plasmon. The lowest zero that is sharp, or has little loss, is the plasmon at 17.92 eV.", "Up to 8 eV, the mean ε₂ of the transitions between bands has local peaks of 27 at 1.4 eV and 10 at 5.2 eV. For light polarised in the direction in which the crystal conducts best, the ε₂ of the transitions between bands is already over 1 at 0.3 eV, the lowest energy that is looked at, so no onset is given. A clear window, in which it stays under 1 just above the plasmon, is looked for only where the plasmon lies under 5 eV.", "At 633 nm, by axis, ε is −1.1 + 18i along b, 0.73 + 23i along a and 14 + 30i perpendicular to the ab plane. Depending on the polarisation, the reflectance runs from 54 to 57%, a contrast of 3 points.", "The absorption of a small sphere of it in water has no strong, clear peak between 0.5 and 5 eV, but rises to 46 μm² per μm³ by 5 eV. The sphere's plasmon needs ε₁ near −3.5 and a small ε₂.", "From 2.66 eV to 4.73 eV, ε₁ is negative for one polarisation and positive for another, and that is the widest of several such stretches. But to count as hyperbolic it has to be larger in size than ε₂ in both, and no such range is 0.05 eV wide. Within that stretch it comes nearest at 3.84 eV, where ε is −2.9 + 8.5i at 47° from a and 5.1 + 9.0i along b."]}, "run_times": {"this_property": ["r²SCAN+rVV10 single point with independent-particle optics (6 atoms, 384 k-points, 96-point k-mesh for the optics, 92 bands, k·p interpolation between the k-points): 1.7 min on 4 vCPUs (AMD EPYC)."]}}